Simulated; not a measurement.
{"formula": "CuGaSe2", "space_group": "I-42d", "property": "point defect", "of": {"defect": "Si on Ga's site"}, "method": {"name": "DD-RSH-CAM supercell at one k-point, with the atoms relaxed from where r²SCAN left them after a search in PBEsol, and corrected for its size, with r²SCAN's changes of energy in a larger supercell of 128 atoms", "program": "VASP 6.6.1, with our DFT code for the band gap and the permittivities, and pydefect 0.10.1 for the correction", "known_error": "Seventeen donors' levels were 0.19 eV from measured ones on average, but the six deeper than 0.1 eV were 0.4 off and the worst 1.7; those tests had no larger supercell and no relaxation in the hybrid."}, "notes": ["Charges from +1 to −1 were calculated, in a supercell of 48 atoms whose images lie 10.5 Å apart. There, at one mean-value k-point, away from Γ, VASP relaxed nine defect structures with PBEsol, and then, with r²SCAN, the best at each charge that the defect held. A relaxation stops, often at its first step in the second functional, once it is predicted to gain under 4 meV more in the first or 8 meV in the second, and that gain is counted. One that runs out of steps may have up to 50 meV left. The size correction (after Kumagai and Oba) uses a static permittivity of 11.7 to 12.5 by axis.", "A DX centre isn't ruled out, since the search has missed that deep state of charge −1 in other such donors. Only the nearest neighbours are listed, so longer bonds may be left out.", "A shallow level's depth isn't the hybrid's own, since the model takes its mass and permittivity from the study in r²SCAN.", "The remaining notes are on the crystal's structure and ground state.", "r²SCAN puts Cu's and Ag's filled d levels too high, so such a compound's gap is typically 0.6 to 1.1 eV too narrow, and can close."], "structure": {"cell": {"a": 5.608, "c": 11.099}, "sites": [["Cu", "4a", 0, 0, 0], ["Ga", "4b", 0, 0, 0.5], ["Se", "8d", 0.2464, 0.25, 0.125]], "relaxed_in": "r²SCAN", "starting_structure": "a measured one from the Crystallography Open Database"}, "values": {"host_band_gap_eV": 2.01, "stable_charges": [1, 0], "further_charges_may_be_stable": true, "transition_levels": [{"charges": "+1/0", "above_valence_band_eV": 2.0, "below_conduction_band_eV": 0.01, "kind": "shallow donor"}]}, "ground_state": {"method": "r²SCAN", "program": "our DFT code", "energy_above_hull_meV_per_atom": 0, "magnetic_order": "none"}, "notes_on_the_results": {"notes": ["VASP then relaxed the perfect cell and three of the defect's structures in DD-RSH-CAM, on the same lattice. The perfect cell's atoms moved by up to 0.09 Å, which gained 0.29 eV, and the defect's structures were given the same moves beforehand. The valence-band top is the perfect cell's highest level, moved by r²SCAN's step from its k-point to the true top. The gap of 2.01 eV is DD-RSH-CAM's by our DFT code on r²SCAN's structure, plus the 0.13 eV by which relaxing widened it at the cell's k-point. DD-RSH-CAM's share of exact exchange falls from 100% at short range to 10% at long range, which is the inverse of the crystal's electronic permittivity, and is half way between at 0.4 Å. In our tests DD-RSH-CAM gives Cu₂O its measured gap, but makes those of CuCl, CuBr and CuI 0.5 to 0.8 eV too wide.", "With r²SCAN, VASP also relaxed the states that are stable or nearly so in a larger supercell, of 128 atoms whose images lie 15.8 Å apart, and corrected them likewise. That changed their energies by 0.00 eV at +1 and −0.03 eV at 0. DD-RSH-CAM wasn't run in that cell, and its energies at those charges are given the same changes.", "As the Fermi level rises through the gap, the defect's charge goes from +1 to 0. (+1/0) is shallow: no deeper state of its electron was found, and a hydrogen-like model with a calculated band mass of 0.1 free-electron masses binds it by roughly 0.01 eV. No negative state was found to be stable in the gap (though the crossing (+1/−1) lies only 0.06 eV inside the conduction band).", "Counting from the valence-band top, the study from r²SCAN's energies, in HSE06's gap of 1.3 eV, has (+1/0) shallow, about 0.01 eV from the conduction-band bottom by a hydrogen-like model.", "At a charge of +1, it has 4 Se at 2.29 Å, where Ga had 4 Se at 2.41 Å.", "At a charge of −1 it can rearrange, but the best such structure that was found misses being stable by 0.13 eV where it comes nearest: it has 3 Se at 2.41 to 2.43 Å and 2 Cu at 2.70 to 2.78 Å, where Ga had 4 Se at 2.41 Å, and lies 1.6 Å off the site.", "The defect's own relaxation in DD-RSH-CAM gained 0.03 eV at +1, 0.02 eV at 0 and 0.15 eV at −1."]}, "run_times": {"this_property": ["Our DFT code, r²SCAN DFPT permittivity and Born charges with their ground state (8 atoms, 245 k-points, 245-point k-mesh for the density and further k-points of its own for the field's response): 45 s on 16 vCPUs (AMD EPYC).", "Our DFT code, RPA@r²SCAN dielectric matrix at one q-point with its ground state (8 atoms, 4 k-points, 728 empty bands, 150 eV screening cutoff): 12 s on 16 vCPUs (AMD EPYC).", "Our DFT code, DD-RSH-CAM single point (8 atoms, 5×5×5 k-mesh): 60 s on 16 vCPUs (AMD EPYC).", "Our DFT code, DD-RSH-CAM's screened stand-in single point with band energies (8 atoms, 5×5×5 k-mesh, bands at 1 k-point): 94 s on 16 vCPUs (AMD EPYC).", "Our DFT code, r²SCAN single point (8 atoms, 75 k-points): 12 s on 4 vCPUs (Intel Xeon).", "Our DFT code, HSE06 single point with band energies (8 atoms, 5×5×5 k-mesh, bands at 1 k-point): 2.5 min on 16 vCPUs (Intel Xeon).", "Our DFT code, r²SCAN single point with band energies (8 atoms, 5×5×5 k-mesh, bands at 4 k-points): 17 s on 4 vCPUs (Intel Xeon).", "Our DFT code, r²SCAN DFPT Γ-point phonons, permittivity and Born charges with their ground state (8 atoms, 245 k-points, 245-point k-mesh for the density and further k-points of its own for the field's response): 2.4 min on 16 vCPUs (Intel Xeon).", "pydefect, finite-size charge corrections, 15 runs: 1 to 3 s each on 4 vCPUs (AMD EPYC), summing to 34 s.", "Its runs, timed or not, include those on the perfect crystal, and the semilocal search for the defect's structures."]}}